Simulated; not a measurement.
{"formula": "LaRu2Sb2", "space_group": "I4/mmm", "property": "Bader charges", "method": {"name": "r²SCAN, with Bader's analysis of the density", "program": "our DFT code", "known_error": "In our tests on over 100 crystals, our DFT code's and VASP's mean charges of an element differed by 0.01 e in the median, and by about 0.3 e at most, in perchlorates, where our DFT code's match a calculation with all the electrons."}, "notes": ["A Bader charge is not an oxidation state: in a salt it's usually smaller, and in an alloy it also counts how the atoms share the space.", "Our own script averages the atoms' charges, and gives any maximum of the density on a bond between two like atoms of a non-metal or metalloid to those atoms.", "Electrons between the atoms, as in an electride, count as an atom's unless the density has a maximum there.", "The values leave out spin–orbit coupling."], "structure": {"cell": {"a": 4.447, "c": 11.14}, "sites": [["La", "2a", 0, 0, 0], ["Ru", "4d", 0, 0.5, 0.25], ["Sb", "4e", 0, 0, 0.3668]], "relaxed_in": "r²SCAN", "starting_structure": "a calculated one from the Alexandria database"}, "values": {"mean_charges_e": {"La": 1.56, "Ru": -0.61, "Sb": -0.17}, "mean_basin_volumes_Å3": {"La": 23.0, "Ru": 20.3, "Sb": 23.3}}, "ground_state": {"method": "r²SCAN", "program": "our DFT code", "energy_above_hull_meV_per_atom": 102, "magnetic_order": "none"}, "run_times": {"this_property": ["Our DFT code, r²SCAN single point with Bader charges (5 atoms, 864 k-points): 30 s on 4 vCPUs (Intel Xeon)."]}}